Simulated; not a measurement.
{"material": "amorphous SiO₂/largely crystalline HfO₂ with an oxide layer of 50% Be and 50% Sn", "family": "dipole layers between amorphous silica and largely crystalline hafnia", "design": {"dopant": "Sn", "codopant": "Be", "share": 50}, "added_cations_1e14_per_cm2": {"Be": 3.63, "Sn": 3.63}, "method": "Learned potentials made this structure. NEP89 quenched the two films, and PET-MAD relaxed them, and then, with every mass set to 25 u, melted the middle of the stack at 5000 K, held it at 3200 K for 4.5 ps, cooled it to 1400 K in 9 ps and then to 100 K, and relaxed it. r²SCAN at 500 eV (PAW, Γ point, dipole correction) then relaxed it for up to 12 steps, towards 0.12 eV/Å. Atoms tagged 0 stayed where the potentials put them, and those tagged 2 moved as one body. The undoped stacks' and crystalline oxides' values were calculated beforehand in the DFT code, with the same PAW files. A threshold shift is the vacuum step of a blank, which is the same stack with a layer of HfO₂, less this stack's.", "check_against_measurements": "This method missed its check: for six elements, differences between mean shifts were 0.32 V off, where 0.25 was allowed and predicting no change gives 0.44. That supports a large change's direction, and not its size. The other quantities are unchecked. No measured shift was compared for Be. No measured shift was compared for Sn.", "limits": "There is no silicon channel, gate metal or fixed charge, and the layer was put at the interface by hand. The potentials have no explicit long-range electrostatics. PET-MAD's energies favour large dipoles more than r²SCAN's do, so it probably exaggerates differences between layers. The slab's free faces can set its gap. The melt's height is fixed by an assumed volume for each oxide, which the added thickness mostly repeats.", "note": "This is one small glass. Its step scatters from glass to glass by 0.6 to 1.2 V, depending on the layer, so only the mean of many is a prediction. A state's shares are as the DFT code divides it among the atoms, and another division would give other shares.", "zero_of_the_shifts": "The blank only adds HfO₂ to HfO₂, which should shift nothing, yet its vacuum step lies 0.26 ± 0.05 V from that of the stack with no layer, for an unknown cause. So the zero of these shifts is unsure by about that much, and those from the blank were mostly more negative than the measured ones.", "threshold_shift_of_all_cells_V": {"mean": -0.002, "standard_error": 0.074, "cells": 120, "mean_from_the_stack_with_no_layer": 0.257}, "r2SCAN": {"vacuum_step_hafnia_less_silica_eV": -0.676, "slab_gap_eV": 0.889, "highest_filled_state_shares": {"O": 0.95, "Si": 0.0, "Hf": 0.05, "Be": 0.0, "Sn": 0.0}, "lowest_empty_state_shares": {"O": 0.5, "Si": 0.0, "Hf": 0.01, "Be": 0.02, "Sn": 0.47}, "threshold_shift_V": -0.553, "largest_force_left_eV_per_angstrom": 0.448, "dopants": {"Be": {"effective_coordination_number": 3.18, "oxygen_bond_angstrom": 1.574, "share_of_its_oxygens_on_Si": 0.08, "share_of_its_oxygens_on_Hf": 0.92}, "Sn": {"effective_coordination_number": 4.91, "oxygen_bond_angstrom": 2.061, "share_of_its_oxygens_on_Si": 0.0, "share_of_its_oxygens_on_Hf": 0.87}}, "Si_O_Si_bridges": 47, "oxygens_on_one_Si": 2, "O_O_bonds": 0}, "structure_from_the_learned_potentials": {"cell_angstrom": [10.5, 10.5, 29.0], "elements": "O Si O O Si Si O O O O O Si O Si O Si O O Si O O O O Si Si O Si O Si O Si O O O Si Si O O Si O O O Si O Si O Si Si Si O O O Si Si O O O Si O O O O O O O Si O O O O O O O O O Hf Hf O O O O O O O O Hf O O O O O O O Hf O O O O O O Hf Hf O O O O Hf O Hf Hf O O O Hf Hf O O O O Hf O O O Hf O Hf O O O Hf Hf Hf O Hf O Hf O Hf Hf Hf Hf O O Hf Be Sn O O Sn Sn O O O O O O Be O Sn O O O Be Be", "tags": "10000011001001100010110110111100101010111001000100110000111000100000101021221112222212211222121221111221111112211112122111212222222222111122111111111111111111111111", "positions_angstrom": [[8.418, 9.441, 9.901], [5.124, 1.172, 6.509], [5.323, 3.706, 8.847], [8.865, 1.651, 6.212], [7.66, 2.62, 6.731], [10.136, 1.412, 7.182], [7.552, 1.673, 12.678], [3.681, 0.466, 10.645], [8.237, 4.099, 6.478], [4.528, 6.225, 8.853], [0.212, 8.47, 12.527], [8.641, 9.618, 8.339], [7.549, 8.554, 5.487], [3.445, 0.91, 12.194], [3.003, 2.47, 12.214], [0.167, 6.698, 8.873], [8.772, 8.165, 7.637], [3.753, 8.69, 9.314], [2.853, 9.967, 9.682], [9.89, 0.076, 8.06], [9.74, 4.013, 10.54], [4.946, 0.957, 12.835], [0.75, 8.021, 8.077], [9.743, 7.34, 11.874], [1.725, 9.0, 12.128], [2.434, 0.303, 8.372], [7.315, 8.729, 10.861], [8.182, 7.793, 11.85], [2.314, 3.469, 11.154], [3.327, 4.328, 10.25], [5.025, 7.752, 8.897], [9.002, 6.321, 5.668], [6.136, 1.797, 10.56], [10.246, 2.674, 8.21], [9.189, 1.635, 12.681], [6.013, 2.256, 9.044], [9.596, 0.614, 13.859], [3.163, 4.462, 7.449], [10.301, 2.602, 9.923], [1.362, 4.449, 12.026], [6.588, 9.894, 11.675], [3.552, 1.296, 6.128], [1.809, 5.321, 7.147], [2.738, 7.819, 12.397], [9.44, 5.14, 6.697], [1.423, 5.681, 8.7], [2.34, 0.419, 6.763], [10.238, 4.396, 12.062], [8.935, 7.883, 6.028], [7.305, 10.165, 7.614], [1.601, 9.424, 10.543], [9.754, 3.18, 13.078], [4.047, 4.688, 8.841], [1.264, 8.144, 6.528], [5.156, 1.198, 8.147], [0.493, 4.634, 6.427], [6.226, 7.906, 9.986], [6.31, 0.958, 11.947], [9.668, 1.517, 11.044], [9.471, 5.82, 8.174], [0.996, 1.225, 6.357], [10.416, 8.448, 5.624], [9.722, 5.839, 12.506], [2.024, 6.709, 6.281], [6.22, 2.295, 6.019], [6.49, 9.203, 6.566], [7.465, 2.416, 8.335], [5.609, 8.139, 7.421], [10.269, 7.108, 10.346], [2.268, 9.375, 6.24], [1.405, 2.556, 10.159], [5.518, 10.246, 5.831], [4.436, 5.071, 23.463], [0.31, 4.858, 19.91], [6.92, 10.32, 21.695], [8.395, 3.32, 23.082], [9.153, 3.529, 19.505], [4.953, 7.738, 17.387], [2.439, 3.324, 17.962], [1.67, 3.317, 21.696], [4.438, 8.569, 23.46], [6.917, 3.321, 21.7], [9.642, 3.329, 21.495], [4.438, 1.57, 23.46], [7.448, 3.664, 18.394], [5.805, 5.071, 21.99], [4.395, 10.322, 21.503], [8.201, 1.231, 16.554], [9.668, 7.024, 14.839], [1.67, 6.817, 21.699], [1.996, 1.565, 23.51], [9.69, 1.572, 23.448], [5.579, 1.657, 19.868], [0.557, 5.067, 21.982], [5.086, 2.741, 17.559], [7.25, 8.571, 23.511], [1.995, 5.065, 23.512], [2.82, 6.96, 15.0], [3.157, 8.576, 19.475], [5.627, 8.451, 19.851], [1.446, 1.598, 18.233], [0.56, 8.566, 21.979], [4.392, 6.822, 21.504], [10.227, 6.336, 17.433], [8.291, 5.38, 19.89], [8.303, 1.408, 19.411], [6.836, 1.734, 18.006], [0.523, 1.614, 16.058], [1.536, 8.806, 18.166], [0.56, 1.566, 21.979], [7.251, 1.569, 23.51], [2.334, 10.397, 12.831], [2.664, 10.459, 17.861], [6.781, 8.445, 18.082], [4.107, 3.377, 19.302], [1.996, 8.568, 23.51], [1.176, 4.786, 15.916], [6.919, 6.82, 21.7], [1.673, 10.318, 21.694], [1.365, 5.043, 18.248], [5.591, 5.125, 19.787], [8.275, 9.018, 16.804], [9.689, 5.072, 23.456], [9.35, 10.152, 19.502], [9.69, 8.568, 23.451], [8.396, 6.818, 23.083], [4.39, 3.325, 21.505], [9.643, 6.821, 21.494], [7.248, 5.07, 23.513], [3.141, 3.316, 23.089], [8.396, 10.318, 23.08], [5.807, 1.569, 21.988], [9.646, 10.321, 21.494], [3.142, 10.316, 23.086], [4.785, 6.511, 13.671], [4.14, 6.753, 19.151], [3.08, 1.598, 19.626], [4.72, 6.428, 15.816], [3.142, 6.816, 23.089], [5.808, 8.57, 21.988], [4.252, 10.376, 19.331], [6.756, 6.603, 15.25], [8.556, 4.369, 15.622], [9.589, 10.442, 15.927], [4.879, 3.969, 16.683], [8.48, 6.315, 16.282], [5.168, 4.448, 15.282], [4.355, 5.232, 17.459], [0.936, 6.871, 15.717], [6.393, 5.154, 13.686], [2.219, 6.891, 17.786], [8.312, 8.362, 19.576], [7.211, 6.406, 17.872], [2.954, 5.151, 19.658], [0.332, 1.535, 19.897], [0.793, 8.834, 16.204], [7.024, 5.149, 18.94], [5.868, 10.356, 18.013], [10.211, 3.396, 15.87], [10.375, 3.362, 17.909], [10.483, 10.445, 17.88], [0.43, 8.795, 19.849], [8.679, 6.86, 20.177], [3.39, 7.074, 13.513]]}, "structure_after_r2SCAN": {"cell_angstrom": [10.5, 10.5, 29.0], "elements": "O Si O O Si Si O O O O O Si O Si O Si O O Si O O O O Si Si O Si O Si O Si O O O Si Si O O Si O O O Si O Si O Si Si Si O O O Si Si O O O Si O O O O O O O Si O O O O O O O O O Hf Hf O O O O O O O O Hf O O O O O O O Hf O O O O O O Hf Hf O O O O Hf O Hf Hf O O O Hf Hf O O O O Hf O O O Hf O Hf O O O Hf Hf Hf O Hf O Hf O Hf Hf Hf Hf O O Hf Be Sn O O Sn Sn O O O O O O Be O Sn O O O Be Be", "tags": "10000011001001100010110110111100101010111001000100110000111000100000101021221112222212211222121221111221111112211112122111212222222222111122111111111111111111111111", "positions_angstrom": [[8.425, 9.436, 9.91], [5.124, 1.172, 6.509], [5.323, 3.706, 8.847], [8.865, 1.651, 6.212], [7.66, 2.62, 6.731], [10.136, 1.412, 7.182], [7.519, 1.775, 12.669], [3.74, 0.464, 10.634], [8.237, 4.099, 6.478], [4.528, 6.225, 8.853], [0.313, 8.508, 12.446], [8.641, 9.618, 8.339], [7.549, 8.554, 5.487], [3.477, 0.898, 12.181], [2.982, 2.439, 12.212], [0.167, 6.698, 8.873], [8.772, 8.165, 7.637], [3.753, 8.69, 9.314], [2.889, 9.993, 9.655], [9.89, 0.076, 8.06], [9.824, 4.157, 10.473], [4.964, 0.978, 12.845], [0.75, 8.021, 8.077], [9.765, 7.411, 11.876], [1.781, 9.025, 11.951], [2.434, 0.303, 8.372], [7.31, 8.747, 10.861], [8.158, 7.769, 11.862], [2.332, 3.463, 11.153], [3.343, 4.325, 10.259], [5.025, 7.752, 8.897], [9.002, 6.321, 5.668], [6.138, 1.792, 10.555], [10.246, 2.674, 8.21], [9.139, 1.81, 12.507], [6.013, 2.256, 9.044], [9.726, 0.77, 13.56], [3.163, 4.462, 7.449], [10.315, 2.711, 9.862], [1.406, 4.472, 12.034], [6.646, 9.923, 11.717], [3.552, 1.296, 6.128], [1.809, 5.321, 7.147], [2.808, 7.806, 11.901], [9.44, 5.14, 6.697], [1.423, 5.681, 8.7], [2.34, 0.419, 6.763], [10.296, 4.509, 11.999], [8.935, 7.883, 6.028], [7.305, 10.165, 7.614], [1.544, 9.587, 10.446], [9.639, 3.352, 12.986], [4.047, 4.688, 8.841], [1.264, 8.144, 6.528], [5.156, 1.198, 8.147], [0.493, 4.634, 6.427], [6.217, 7.93, 10.0], [6.313, 0.982, 11.948], [9.551, 1.672, 10.905], [9.471, 5.82, 8.174], [0.996, 1.225, 6.357], [10.416, 8.448, 5.624], [9.775, 5.92, 12.532], [2.024, 6.709, 6.281], [6.22, 2.295, 6.019], [6.49, 9.203, 6.566], [7.465, 2.416, 8.335], [5.609, 8.139, 7.421], [10.24, 7.131, 10.339], [2.268, 9.375, 6.24], [1.398, 2.577, 10.165], [5.518, 10.246, 5.831], [4.345, 5.865, 23.08], [0.194, 5.619, 19.487], [6.829, 11.114, 21.312], [8.304, 4.114, 22.699], [9.028, 4.335, 19.154], [4.818, 8.515, 17.05], [2.31, 4.078, 17.584], [1.579, 4.111, 21.314], [4.347, 9.363, 23.077], [6.826, 4.115, 21.317], [9.552, 4.123, 21.112], [4.347, 2.364, 23.077], [7.326, 4.455, 17.963], [5.714, 5.865, 21.607], [4.304, 11.116, 21.12], [8.351, 2.302, 15.994], [9.579, 7.786, 14.459], [1.579, 7.611, 21.316], [1.905, 2.359, 23.127], [9.599, 2.366, 23.066], [5.484, 2.426, 19.451], [0.466, 5.862, 21.599], [4.951, 3.435, 17.204], [7.159, 9.365, 23.128], [1.904, 5.859, 23.129], [2.855, 7.41, 14.509], [3.044, 9.29, 19.087], [5.509, 9.292, 19.473], [1.356, 2.324, 17.836], [0.469, 9.36, 21.596], [4.301, 7.616, 21.121], [10.167, 7.255, 17.099], [8.176, 6.173, 19.507], [8.197, 2.134, 18.92], [6.771, 2.53, 17.58], [0.484, 2.3, 15.706], [1.465, 9.504, 17.792], [0.469, 2.36, 21.596], [7.16, 2.363, 23.127], [2.424, 10.314, 12.799], [2.593, 11.179, 17.491], [6.617, 9.27, 17.795], [3.974, 4.105, 18.957], [1.905, 9.362, 23.127], [0.781, 5.439, 15.507], [6.828, 7.614, 21.317], [1.582, 11.112, 21.311], [1.208, 5.773, 17.819], [5.492, 5.929, 19.39], [8.253, 9.732, 16.435], [9.598, 5.866, 23.073], [9.295, 10.919, 19.156], [9.599, 9.363, 23.068], [8.305, 7.612, 22.7], [4.299, 4.12, 21.122], [9.552, 7.615, 21.112], [7.157, 5.864, 23.13], [3.05, 4.11, 22.706], [8.305, 11.113, 22.697], [5.716, 2.364, 21.605], [9.555, 11.115, 21.112], [3.052, 11.11, 22.703], [5.042, 6.878, 13.242], [4.034, 7.485, 18.876], [2.959, 2.348, 19.25], [4.594, 7.187, 15.574], [3.051, 7.61, 22.706], [5.717, 9.365, 21.605], [4.154, 11.171, 18.958], [6.68, 7.644, 14.994], [8.296, 5.332, 14.991], [9.747, 11.071, 15.581], [4.847, 4.676, 16.387], [8.466, 7.576, 16.071], [5.305, 5.119, 15.036], [4.262, 5.937, 17.07], [0.897, 7.516, 15.297], [6.713, 5.968, 13.949], [2.146, 7.599, 17.207], [8.197, 9.154, 19.204], [7.081, 7.235, 17.502], [2.816, 5.933, 19.236], [0.207, 2.308, 19.48], [0.763, 9.54, 15.744], [6.927, 5.955, 18.55], [5.803, 11.15, 17.573], [9.786, 3.918, 15.524], [10.166, 4.156, 17.496], [10.457, 11.123, 17.532], [0.346, 9.536, 19.464], [8.553, 7.648, 19.844], [3.541, 7.231, 13.056]]}, "run_times": ["melt and quench of 2 cells with the learned potential PET-MAD, 64 runs (164 atoms): 2,167 to 7,486 s each on 4 vCPUs (AMD EPYC, Intel Xeon).", "r²SCAN relaxation, 128 runs (164 atoms): 135 to 988 s each on 16 vCPUs (AMD EPYC, Intel Xeon).", "HSE06 single point, 4 runs (164 atoms): 730 to 1,393 s each on 16 vCPUs (AMD EPYC, Intel Xeon)."]}